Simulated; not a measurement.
{"formula": "Rb3Ba2NpTe6", "space_group": "C2/m", "property": "effective masses", "method": {"name": "r²SCAN+rVV10 without spin–orbit coupling or phonons, as the bare bands' conductivity masses, averaged over each edge's carriers at 300 K", "program": "The DFT code and BoltzTraP2 26.3.1"}, "notes": ["A carrier's mass is the harmonic mean over directions.", "The distance to the next band is the least at one k-point, among the states within 0.1 eV of the edge.", "The moments are held in their order, which a real crystal may have lost at 300 K. Another order, even of nearly the same energy, can halve or double a heavy mass.", "In reality an actinide's 5f bands are much changed by spin–orbit coupling and by correlation, which are left out, so the figures for any edge that is made of them are only a rough guide.", "The remaining notes are on the crystal's structure and ground state.", "A partly filled 5f shell has several states in r²SCAN, and a calculation can end in one that is up to 0.1 eV per atom above the lowest, with another gap and another ranking of the magnetic orders.", "The ground state's moments on neptunium are the spins alone, without the orbital moments that spin–orbit coupling brings. The real moments on neptunium, and their order, may be quite different, or they may vanish.", "r²SCAN+rVV10 can choose the wrong magnetic order, or give one to a crystal that really has none."], "caution": "Some of these results are doubtful; see the notes after them.", "structure": {"cell": {"a": 8.364, "b": 14.437, "c": 8.896, "beta": 108.31}, "sites": [["Rb", "2a", 0, 0, 0], ["Rb", "4g", 0, 0.323, 0], ["Ba", "4h", 0, 0.1652, 0.5], ["Np", "2d", 0, 0.5, 0.5], ["Te", "4i", 0.281, 0, 0.7165], ["Te", "8j", 0.2185, 0.3516, 0.7132]], "relaxed_in": "r²SCAN+rVV10", "starting_structure": "a calculated one from the Alexandria database"}, "values": {"electron_mass_mₑ": 1.8, "electron_masses_by_direction_mₑ": {"at 5° from a": 0.7, "along b": 6.6, "at 5° from the normal to the ab plane": 11}, "electron_density_of_states_mass_mₑ": 2.5, "effective_density_of_conduction_states_at_300_K_per_cm3": 1e+20, "distance_to_the_next_conduction_band_of_its_spin_eV": 0.03, "hole_mass_mₑ": 3.7, "hole_masses_by_direction_mₑ": {"at 2° from a": 1.8, "at 2° from the normal to the ab plane": 7.1, "along b": 8.4}, "hole_density_of_states_mass_mₑ": 4.7, "effective_density_of_valence_states_at_300_K_per_cm3": 2.5e+20, "distance_to_the_next_valence_band_of_its_spin_eV": 0.0}, "ground_state": {"method": "r²SCAN+rVV10", "program": "dft", "energy_above_hull_meV_per_atom": 77, "magnetic_order": "antiferromagnetic"}, "notes_on_the_results": {"notes": ["The gap of these bands, 0.33 eV, is well under HSE06's, 0.58, so their edges may be other states than the real ones, or have other shapes.", "The magnetic cell is twice as large as the crystal's primitive cell. That folds the bands, so the next band can be the same one, brought from another wavevector.", "The remaining notes are on the crystal's structure and ground state.", "The ground state's band edges weren't searched for again with spin–orbit coupling, so its gap with that may be too wide.", "In r²SCAN+rVV10, a gap as narrow as this crystal's is often half the real one, or less."], "on_the_method": {"known_error": "We have no test on magnets or on bands as narrow as its holes', whose masses depend strongly on the functional, and whose real carriers often hop as small polarons."}}, "run_times": {"this_property": ["r²SCAN+rVV10 single point with band energies, 6 runs (24 atoms, 48 k-points, spin-polarised): from 3.4 min (bands at 1 k-point) to 38 min (bands at 256 k-points) on 16 vCPUs (Intel Xeon), summing to 92 min.", "BoltzTraP2, band interpolation and Boltzmann transport (24 atoms, 24 bands, 412 irreducible k-points): 5 s on 4 vCPUs (AMD EPYC).", "Together these used 24 vCPU-hours."]}}